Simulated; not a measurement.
{"formula": "Ni2VSn", "space_group": "C2/m", "property": "surface energy and work function", "of": {"face": "(3 1 -1)", "termination": "Ni2VSn, with Ni2VSn at 2.15 Å beneath it as cut"}, "method": {"name": "r²SCAN on a slab", "program": "dft", "known_error": "In our r²SCAN tests on four faces of Fe and Ni, work functions were 0.25 to 1.0 eV too low, and Fe's mean surface energy matched measurement; other magnets' are untested."}, "notes": ["The slab was started in the crystal's magnetic order, and no other was tried at the face.", "The surface stress is rough: in our test on one face of a metal, it went from 0.8 to 1.9 N/m with the mesh and the thickness.", "The moments are sizes, for each element's outermost atoms, however deep those lie. Each is within a sphere whose radius is about 0.4 of its atom's shortest bond, so a change in that bond at the face changes the value by that alone.", "The cut breaks 15.8 Ni–Sn (2.59 to 2.61 Å), 15.8 Ni–V (2.60 to 2.64 Å), 15.8 V–Sn (2.93 to 3.16 Å) and 7.9 Ni–Ni (2.92 to 2.97 Å) bonds per nm², for the two new faces together.", "The slab is bare and stoichiometric. A learned potential (PET-OMat) chose its cut and starting positions, from which r²SCAN relaxed it, with its middle held. A reconstruction may have been missed, and no other thickness was tried.", "The values leave out spin–orbit coupling.", "The remaining notes are on the crystal's structure and ground state.", "r²SCAN can give a metal moments that are too large, or that the real one lacks, and can choose the wrong order."], "values": {"surface_energy_J_per_m2": 1.38, "work_function_eV": 4.44, "tensile_surface_stress_averaged_over_directions_N_per_m": 2.8, "outer_atoms_move_out_from_slab_middle_A": {"Ni": -0.21, "V": -0.11, "Sn": 0.32}, "moment_within_spheres_of_topmost_atoms_μB": {"V": 2.0}, "their_moment_within_spheres_in_the_crystal_μB": {"V": 1.59}}, "structure": {"cell": {"a": 7.55, "b": 4.149, "c": 7.574, "beta": 113.27}, "sites": [["Ni", "4i", 0.1224, 0, 0.3716], ["Ni", "4i", 0.3746, 0, 0.1251], ["V", "4i", 0.2513, 0, 0.7503], ["Sn", "2a", 0, 0, 0], ["Sn", "2d", 0, 0.5, 0.5]], "relaxed_in": "r²SCAN", "starting_structure": "a measured one from the Crystallography Open Database", "slab": {"atoms": 80, "thickness_A": 10.8, "surface_cell": {"a": 8.62, "b": 12.52, "gamma": 69.9}}}, "ground_state": {"method": "r²SCAN", "program": "dft", "energy_above_hull_meV_per_atom": 84, "magnetic_order": "antiferromagnetic"}, "notes_on_the_results": {"notes": ["The remaining notes are on the crystal's structure and ground state.", "The crystal's structure is within 0.1 Å of space group I4/mmm.", "The crystal's relaxation began in space group Fm-3m with 4 atoms in the primitive cell, and didn't keep that symmetry."]}, "run_times": {"this_property": ["The learned potential PET-OMat, first guess at the structure, which DFT may not use (16 atoms): 8 s on 4 vCPUs (AMD EPYC).", "The learned potential PET-OMat, screening and relaxations of candidate slabs, 3 runs (at most 96 atoms): from 57 s (1 face) to 3.5 min (9 faces) on 16 vCPUs, summing to 5.7 min.", "r²SCAN relaxation in a fixed cell, 6 runs (spin-polarised, cell with vacuum): from 84 s (32 atoms, 45 k-points, 5 steps) to 14 min (64 atoms, 27 k-points, 15 steps) on 16 vCPUs (AMD EPYC), summing to 37 min.", "r²SCAN single point, 9 runs (spin-polarised): from 2.1 min (32 atoms, 112 k-points, cell with vacuum) to 7.2 min (64 atoms, 56 k-points, cell with vacuum) on 16 vCPUs (AMD EPYC), summing to 34 min.", "Together these used 20 vCPU-hours.", "These runs were for 6 cuts of its faces together."]}}